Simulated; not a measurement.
{"formula": "ZnV3O8", "space_group": "P2_1/m", "property": "Bader charges", "method": {"name": "r²SCAN+U (U = 1 eV on V), with Bader's analysis of the density", "program": "our DFT code", "known_error": "In our tests on over 100 crystals, our DFT code's and VASP's mean charges of an element differed by 0.01 e in the median, and by about 0.3 e at most, in perchlorates, where our DFT code's match a calculation with all the electrons."}, "notes": ["Sites are numbered by element in the order of the structure's list, and are given only where an element's atoms differ by 0.05 e or more.", "A Bader charge is not an oxidation state: in a salt it's usually smaller, and in an alloy it also counts how the atoms share the space.", "Our own script averages the atoms' charges, and gives any maximum of the density on a bond between two like atoms of a non-metal or metalloid to those atoms.", "The remaining notes are on the crystal's structure and ground state.", "r²SCAN+U can choose the wrong magnetic order, or give one to a crystal that really has none.", "A U can give moments to a compound with one d electron that really has none, as it does the metal SrVO₃, and VO₂, whose ions really pair."], "caution": "The crystal's structure or ground state is in some doubt; see the notes after the results.", "values": {"mean_charges_e": {"Zn": 1.48, "V": 2.27, "O": -1.04}, "charges_of_unlike_sites_e": {"V1": 2.33, "V2": 2.17, "V3": 2.31, "O1": -0.99, "O2": -0.94, "O3": -1.13, "O4": -1.18, "O5": -1.14, "O6": -0.96, "O7": -0.96, "O8": -0.99}, "mean_basin_volumes_Å3": {"Zn": 9.3, "V": 7.3, "O": 14.9}}, "structure": {"cell": {"a": 6.875, "b": 3.551, "c": 12.477, "beta": 94.11}, "sites": [["Zn", "2e", 0.0346, -0.25, 0.3085], ["V", "2e", 0.3117, 0.25, 0.5059], ["V", "2e", 0.6168, 0.25, 0.8746], ["V", "2e", 0.7444, 0.25, 0.1204], ["O", "2e", 0.1393, 0.25, 0.405], ["O", "2e", 0.2072, 0.25, 0.6204], ["O", "2e", 0.3307, 0.25, 0.8511], ["O", "2e", 0.4585, 0.25, 0.0939], ["O", "2e", 0.6061, 0.25, 0.5047], ["O", "2e", 0.7228, 0.25, 0.7616], ["O", "2e", 0.8114, 0.25, 0.9935], ["O", "2e", 0.9381, 0.25, 0.2096]], "relaxed_in": "r²SCAN+U (U = 1 eV on V)", "starting_structure": "a calculated one from the Open Quantum Materials Database"}, "ground_state": {"method": "r²SCAN+U", "program": "our DFT code", "energy_above_hull_meV_per_atom": 37, "magnetic_order": "ferromagnetic", "kind_of_order_is_decided_in_this_method": false}, "notes_on_the_results": {"notes": ["The remaining notes are on the crystal's structure and ground state.", "The crystal's relaxation moved far from the starting structure.", "The crystal lies 37 meV per atom above another structure of this formula, a measured one (COD 1525827) in space group Iba2.", "The magnetic order is undecided, since the lowest states are too close to rank with confidence."]}, "run_times": {"this_property": ["Our DFT code, r²SCAN+U single point with Bader charges (24 atoms, 144 k-points, spin-polarised): 55 s on 16 vCPUs (AMD EPYC)."]}}